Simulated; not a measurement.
{"formula": "IrAuZn2", "space_group": "P4/mmm", "property": "Mössbauer parameters", "of": {"nucleus": "197Au"}, "method": {"name": "r²SCAN", "program": "dft", "known_error": "Those of linear gold(I) were 11 to 38% too small, and those of square-planar gold(III) up to 1.9 mm/s off, most of all where the measured one is near zero."}, "notes": ["Spin–orbit coupling is left out, which can move the gradients at and beside Ir and Au. In our tests it moved some heavy elements' by next to nothing, and Bi's in Bi₂Se₃ by over half."], "structure": {"cell": {"a": 3.143, "c": 5.858}, "sites": [["Ir", "1a", 0, 0, 0], ["Au", "1b", 0, 0, 0.5], ["Zn", "2h", 0.5, 0.5, 0.2332]], "relaxed_in": "r²SCAN", "starting_structure": "a calculated one from the Alexandria database"}, "values": {"sites": {"Au": {"isomer_shift_mm_per_s": null, "quadrupole_splitting_mm_per_s": -2.15, "Vzz_1e21_V_per_m2": -20.2, "asymmetry": 0, "Vzz_axis": "along c (towards a neighbouring Ir)"}}}, "ground_state": {"method": "r²SCAN", "program": "dft", "energy_above_hull_meV_per_atom": 3, "magnetic_order": "none"}, "notes_on_the_results": {"notes": ["The parameters are for atoms at rest. Velocities are for the γ ray of 77.3 keV. The splitting has the sign of eQVzz, for the ground level's tabulated quadrupole moment Q of +547 mb (Stone, IAEA, INDC(NDS)-0833, 2021).", "At Au the isomer shift comes out as +2.08 mm/s.", "By Löwdin's projections in the DFT code, Au's d orbitals hold 9.76 electrons, and dxy + dx²−y² − (dxz + dyz)/2 − dz² is +0.04, with z along the axis of Vzz. These counts move charge from anions to cations, so they compare only between sites with like neighbours, and to about 0.03 electron. A positive imbalance makes Vzz more positive, but uneven p orbitals, which aren't counted, often outweigh it.", "The isomer shift is against a source in Pt, from the density at the nucleus by a straight line that is fitted to the measured shifts of 12 sites. It misses those by nearly a fifth of their range, so the shift isn't given as a value.", "The remaining notes are on the crystal's structure and ground state.", "The crystal's relaxation began in space group Pmmm with 4 atoms in the primitive cell, and ended within 0.03 Å of the higher symmetry of space group P4/mmm."]}, "run_times": {"this_property": ["r²SCAN single point with electric field gradients (4 atoms, 16,848 k-points): 2.2 min on 4 vCPUs (Intel Xeon).", "r²SCAN single point with electric field gradients on a coarser k-mesh as a check (4 atoms, 6,480 k-points): 28 s on 4 vCPUs (Intel Xeon).", "r²SCAN single point (4 atoms, 3,600 k-points): 48 s on 4 vCPUs (Intel Xeon).", "Together these used 14 vCPU-minutes."]}}